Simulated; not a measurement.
{"formula": "Sr3Au4Ge4", "space_group": "Immm", "property": "Bader charges", "method": {"name": "r²SCAN, with Bader's analysis of the density", "program": "our DFT code", "known_error": "In our tests on over 100 crystals, our DFT code's and VASP's mean charges of an element differed by 0.01 e in the median, and by about 0.3 e at most, in perchlorates, where our DFT code's match a calculation with all the electrons."}, "notes": ["Sites are numbered by element in the order of the structure's list, and are given only where an element's atoms differ by 0.05 e or more.", "A Bader charge is not an oxidation state: in a salt it's usually smaller, and in an alloy it also counts how the atoms share the space.", "Our own script averages the atoms' charges, and gives any maximum of the density on a bond between two like atoms of a non-metal or metalloid to those atoms.", "Electrons between the atoms, as in an electride, count as an atom's unless the density has a maximum there.", "The values leave out spin–orbit coupling."], "values": {"mean_charges_e": {"Sr": 1.44, "Au": -0.87, "Ge": -0.21}, "charges_of_unlike_sites_e": {"Au1": -0.7, "Au2": -1.04, "Ge1": -0.48, "Ge2": 0.05}, "mean_basin_volumes_Å3": {"Sr": 19.3, "Au": 27.5, "Ge": 22.8}}, "structure": {"cell": {"a": 4.495, "b": 4.523, "c": 25.472}, "sites": [["Sr", "2a", 0, 0, 0], ["Sr", "4j", 0.5, 0, 0.1492], ["Au", "4i", 0, 0, 0.2494], ["Au", "4j", 0.5, 0, 0.4041], ["Ge", "4i", 0, 0, 0.4514], ["Ge", "4j", 0.5, 0, 0.304]], "relaxed_in": "r²SCAN", "starting_structure": "a calculated one from the Open Quantum Materials Database"}, "ground_state": {"method": "r²SCAN", "program": "our DFT code", "energy_above_hull_meV_per_atom": 0, "magnetic_order": "none"}, "run_times": {"this_property": ["Our DFT code, r²SCAN single point with Bader charges (11 atoms, 432 k-points): 15 s on 16 vCPUs (AMD EPYC)."]}}